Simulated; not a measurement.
{"formula": "CaGa4O7", "space_group": "C2/c", "property": "pair of antisites", "of": {"defect": "Ca and Ga on each other's sites", "charge": 0}, "method": {"name": "r²SCAN supercell, relaxed in a fixed cell", "program": "dft", "known_error": "It wasn't checked against measurement; in seven tests a larger cell changed it by up to 0.34 eV, and may change it by more where the two atoms aren't neighbours or leave their sites."}, "notes": ["Two nearby atoms of unlike elements, from among Ca and Ga, were exchanged in a supercell of 96 atoms that repeats every 10.7 Å, and all atoms were relaxed in the fixed cell.", "Only the neutral defect was calculated, though in a crystal with a gap a charged one may cost less.", "An element's sites are numbered in the order in which the structure lists them.", "The remaining notes are on the crystal's structure and ground state.", "The gap in r²SCAN is typically 20 to 30% too narrow, by our tests."], "values": {"energy_to_exchange_two_nearby_atoms_eV": 2.67}, "structure": {"cell": {"a": 13.113, "b": 9.119, "c": 5.617, "beta": 104.78}, "sites": [["Ca", "4e", 0, 0.2066, 0.25], ["Ga", "8f", 0.121, 0.4365, 0.7447], ["Ga", "8f", 0.16, 0.0852, 0.8134], ["O", "4e", 0, 0.464, 0.25], ["O", "8f", 0.1136, 0.25, 0.6355], ["O", "8f", 0.1141, 0.0659, 0.0935], ["O", "8f", 0.1929, 0.4384, 0.0801]], "relaxed_in": "r²SCAN", "starting_structure": "a measured one from the Crystallography Open Database"}, "ground_state": {"method": "r²SCAN", "program": "dft", "energy_above_hull_meV_per_atom": 0, "magnetic_order": "none"}, "notes_on_the_results": {"notes": ["The cheapest pair is Ca–Ga1 (3.52 Å), whose exchange takes 2.67 eV.", "The mean distance to the atoms that were nearest to each site goes from 2.32 to 2.02 Å with Ga on Ca's site (5 O, which end at 1.89 to 2.12 Å) and from 1.85 to 2.20 Å with Ca on Ga1's site (4 O). The distances that shorten by 0.4 Å or more, to under 3.6 Å, are 1 Ga–O from 2.33 to 1.89 Å, 1 Ga–O from 2.84 to 2.07 Å, 1 Ca–O from 3.61 to 3.08 Å, 1 Ca–O from 3.72 to 3.18 Å, 1 Ga–O from 3.68 to 3.14 Å, 2 O–O from 3.43 to 2.82 Å and 5 more, which may include new bonds. One O atom moves by 0.7 Å.", "The crystal's gap in r²SCAN is 3.33 eV, and the swap leaves no level deep in it, and no free electrons or holes.", "A learned potential (PET-OMat) gave DFT its first guesses, and found no other low minimum by pushing the atoms around this pair, leaving aside any in which it goes back. Also relaxed: Ca–Ga2 (3.78 Å), 0.01 eV higher; Ca–Ga1 (3.62 Å), 0.12 eV higher; Ca–Ga2 (3.35 Å), 0.47 eV higher; Ca–Ga2 (3.50 Å), 0.51 eV higher."]}, "run_times": {"this_property": ["The learned potential PET-OMat, relaxations of a supercell with an antisite pair (96 atoms, 5 defect positions): 74 s on 16 vCPUs (Intel Xeon).", "r²SCAN relaxation in a fixed cell, 6 runs (96 atoms, 5 k-points): from 35 s (5 steps) to 47 s (6 steps) on 16 vCPUs (AMD EPYC), summing to 4.0 min.", "r²SCAN single point, 14 runs: from 9 s (24 atoms, 72 k-points) to 73 s (96 atoms, 18 k-points) on 16 vCPUs (AMD EPYC), summing to 11 min.", "r²SCAN single point (24 atoms, 20 k-points): 11 s on 4 vCPUs (AMD EPYC).", "Together these used 4.4 vCPU-hours.", "Its runs, timed or not, include those on the perfect crystal."]}}